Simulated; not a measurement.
{"formula": "Sr2BiScO6", "space_group": "P2_1/c", "property": "lattice thermal conductivity", "of": {"temperature_K": 300}, "method": {"name": "the phonons' Boltzmann equation with three-phonon, four-phonon and isotope scattering, and wave-like tunnelling between branches, on forces from r²SCAN", "program": "The DFT code, phono3py 4.13 and FourPhonon 1.3, with our own scripts for the force constants", "known_error": "In our test of r²SCAN near 300 K on 44 crystals that are bonded in three dimensions, it lay typically 13% above single crystals' measured values and 50% above polycrystals', and one in ten was off by a factor of 2."}, "notes": ["The crystal is taken as perfectly ordered, and any mixing of its elements on one kind of site, as in a solid solution, would usually lower the conductivity, and greatly if their masses differ widely.", "The conductivity is a mean over directions, for the perfect lattice as it is at 0 K, whether or not that survives to this temperature.", "The force constants were fitted to the forces in 70 randomly displaced supercells, with Born charges found by perturbation theory with r²SCAN.", "The strongest bonds set the cubic forces' share, which says little of a loosely held atom.", "The carriers' medians are weighted by the heat that each mode carries, and that of the free path needn't be the product of the other two. These medians follow whichever modes still carry the heat, so more scattering can raise them.", "Branches are counted from the lowest at each wavevector.", "The phonons' mesh has 405 wavevectors, and a listed mode's share of the heat is that of all its equivalent wavevectors together. The modes nearest Γ also stand for the longer waves that the mesh misses, so their shares, and those of the lowest frequencies, depend on the mesh.", "Tunnelling between branches is in the conductivity, and is left out of the shares of the heat and of the medians.", "Wavevectors q are in the reciprocal axes of the conventional cell.", "The vibrations are calculated without spin–orbit coupling, which can shift them with such heavy atoms.", "The remaining notes are on the crystal's structure and ground state.", "The gap in r²SCAN is typically 20 to 30% too narrow, by our tests."], "values": {"conductivity_W_per_m_K": 3.7, "conductivity_by_axis_W_per_m_K": {"a": 3.6, "b": 3.5, "c": 3.8}, "principal_conductivities_W_per_m_K": [3.5, 3.6, 3.9], "isotopically_pure_conductivity_W_per_m_K": 3.7, "conductivity_in_100_nm_grains_W_per_m_K": 2.5, "conductivity_by_axis_within_one_100_nm_grain_W_per_m_K": {"a": 2.5, "b": 2.4, "c": 2.6}, "frequency_below_which_heat_is_carried_in_100_nm_grains_cm-1": {"50%": 63, "90%": 239}, "percent_of_heat_by_the_lowest_three_branches_in_100_nm_grains": 66, "lattice_thermal_diffusivity_mm2_per_s": 1.5, "isochoric_heat_capacity_MJ_per_m3_K": 2.47, "heat_carriers": {"median_free_path_nm": 55, "median_speed_km_per_s": 3.1, "median_lifetime_ps": 13, "percent_of_heat_capacity_that_carries_half_the_heat": 0.32}, "frequency_below_which_heat_is_carried_cm-1": {"50%": 52, "90%": 155}, "percent_of_heat_by_frequency_cm-1": {"0 to 50": 44, "50 to 100": 38, "100 to 150": 7, "150 to 200": 3, "200 to 250": 1, "250 to 300": 2, "over 300": 4}, "percent_of_heat_by_branch": {"1": 25, "2": 23, "3": 30, "4": 2, "5": 2, "6": 1, "7 to 60": 18}, "modes_that_carry_the_most_heat": [{"branch": 3, "at": "q = (1/9, 0, 0)", "equivalent_wavevectors": 2, "frequency_cm-1": 48, "speed_km_per_s": 6.0, "lifetime_ps": 28, "percent_of_heat": 4.4}, {"branch": 3, "at": "q = (0, 1/9, 0)", "equivalent_wavevectors": 2, "frequency_cm-1": 38, "speed_km_per_s": 5.7, "lifetime_ps": 35, "percent_of_heat": 4.2}, {"branch": 3, "at": "q = (0, 1/9, 1/5)", "equivalent_wavevectors": 4, "frequency_cm-1": 63, "speed_km_per_s": 5.7, "lifetime_ps": 17, "percent_of_heat": 4.0}, {"branch": 3, "at": "q = (1/9, 0, −1/5)", "equivalent_wavevectors": 2, "frequency_cm-1": 44, "speed_km_per_s": 5.8, "lifetime_ps": 28, "percent_of_heat": 3.9}, {"branch": 3, "at": "q = (1/9, 1/9, −1/5)", "equivalent_wavevectors": 4, "frequency_cm-1": 58, "speed_km_per_s": 5.6, "lifetime_ps": 14, "percent_of_heat": 3.0}, {"branch": 3, "at": "q = (1/9, 1/9, 0)", "equivalent_wavevectors": 4, "frequency_cm-1": 61, "speed_km_per_s": 5.6, "lifetime_ps": 13, "percent_of_heat": 2.9}, {"branch": 3, "at": "q = (0, 0, 1/5)", "equivalent_wavevectors": 2, "frequency_cm-1": 51, "speed_km_per_s": 5.9, "lifetime_ps": 17, "percent_of_heat": 2.6}, {"branch": 2, "at": "q = (0, 1/9, 0)", "equivalent_wavevectors": 2, "frequency_cm-1": 23, "speed_km_per_s": 3.6, "lifetime_ps": 51, "percent_of_heat": 2.4}], "heat_capacity_weighted_anharmonic_linewidth_percent_of_frequency": 2.8, "cubic_forces_at_classical_thermal_displacements_percent_of_harmonic": 16, "four_phonon_percent_of_heat_carrying_phonons_scattering": 9, "tunnelling_percent_of_conductivity": 11}, "structure": {"cell": {"a": 5.785, "b": 5.827, "c": 10.029, "beta": 125.2}, "sites": [["Sr", "4e", 0.2574, 0.0331, 0.7502], ["Bi", "2a", 0, 0, 0], ["Sc", "2d", 0.5, 0, 0.5], ["O", "4e", 0.1755, 0.0186, 0.2499], ["O", "4e", 0.252, 0.714, 0.0393], ["O", "4e", 0.3254, 0.2139, 0.0393]], "relaxed_in": "r²SCAN", "starting_structure": "a calculated one from the Alexandria database"}, "ground_state": {"method": "r²SCAN", "program": "dft", "energy_above_hull_meV_per_atom": 0, "magnetic_order": "none"}, "notes_on_the_results": {"notes": ["The direction of the lowest principal value lies along b.", "The conductivity would be 9% higher without four-phonon scattering, and unchanged in the relaxation-time approximation.", "Our own correction for the longest sound waves, which phono3py's mesh samples poorly, gives 17% of the conductivity.", "The grains' walls are taken to scatter every phonon. The conductivity in grains includes 0.42 W/(m K) of tunnelling, which was calculated again with the walls' scattering added to the modes' widths. The values by axis within one grain include tunnelling.", "Tunnelling isn't calculated again for the mean values without four-phonon scattering and with one isotope of each element, but is held at 0.42 W/(m K).", "By the fitted force constants, the lowest optical mode at Γ is 86 cm⁻¹, with 47% of its kinetic energy on Sr, 38% on Bi and 13% on O; and the lowest mode of the waves that double the cell, at q = (0, 0, 1/2), is 65 cm⁻¹, moving the atoms mostly along a, with 41% of its kinetic energy on Bi, 36% on Sr and 16% on O. A mode can be low because its atoms are heavy, so these shares needn't show which atom is held most loosely.", "A separate calculation of its harmonic spectrum, by frozen waves, found no imaginary mode at its own wavevectors."]}, "run_times": {"this_property": ["Drawing of randomly displaced supercells: 2 s on 4 vCPUs (AMD EPYC).", "r²SCAN single point, 74 runs: from 7 s (80 atoms, 4 k-points) to 33 s (100 atoms, 4 k-points) on 16 vCPUs, summing to 19 min.", "r²SCAN DFPT permittivity and Born charges with their ground state (20 atoms, 60 k-points, further k-points of its own for the field's response): 74 s on 4 vCPUs (Intel Xeon 6975P-C).", "phono3py and FourPhonon, phonon Boltzmann transport with three-phonon scattering and randomly sampled four-phonon processes, after a fit of force constants to given forces (20 atoms, 405 three-phonon q-points): 6.3 min on 16 vCPUs (AMD EPYC).", "Together these used 6.9 vCPU-hours."]}}